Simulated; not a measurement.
{"material": "amorphous SiO₂/largely crystalline HfO₂ with an oxide layer of Ce, at 10.9×10¹⁴ cations/cm²", "family": "thinner and thicker dipole layers between amorphous silica and largely crystalline hafnia", "design": {"dopant": "Ce", "codopant": null, "share": 50, "cations": 12}, "added_cations_1e14_per_cm2": {"Ce": 10.88}, "method": "Learned potentials made this structure. NEP89 quenched the two films, and PET-MAD relaxed them, and then, with every mass set to 25 u, melted the middle of the stack at 5000 K, held it at 3200 K for 4.5 ps, cooled it to 1400 K in 9 ps and then to 100 K, and relaxed it. r²SCAN at 500 eV (PAW, Γ point, dipole correction) then relaxed it for up to 12 steps, towards 0.12 eV/Å. Atoms tagged 0 stayed where the potentials put them, and those tagged 2 moved as one body. The undoped stacks' and crystalline oxides' values were calculated beforehand in the DFT code, with the same PAW files. A threshold shift is the vacuum step of a blank, which is the same stack with a layer of HfO₂, less this stack's. The blank's layer has as many cations as this one. What HSE06 adds to the blank is taken from a blank with eight. No cell was tested for whether bonds still join the silica to the hafnia.", "check_against_measurements": "At this dose the method failed its check. With La, Al and Y, mean shifts from the blank were 0.37 V off, where predicting no shift gives 0.29, though the three came out in the measured order. From the stack with no layer, which wasn't the check's zero, they were 0.20 V off. The measured values were interpolated or scaled from other doses, and the other elements and quantities are unchecked at this one. No measured shift was compared for Ce.", "limits": "There is no silicon channel, gate metal or fixed charge, and the layer was put at the interface by hand. The potentials have no explicit long-range electrostatics. PET-MAD's energies favour large dipoles more than r²SCAN's do, so it probably exaggerates differences between layers. The slab's free faces can set its gap. The melt's height is fixed by an assumed volume for each oxide, which the added thickness mostly repeats.", "note": "This is one small glass. Its step scatters from glass to glass by 0.6 to 1.2 V, depending on the layer, so only the mean of many is a prediction. A state's shares are as the DFT code divides it among the atoms, and another division would give other shares.", "zero_of_the_shifts": "The blank only adds HfO₂ to HfO₂, which should shift nothing, yet its vacuum step lies 0.41 ± 0.05 V from that of the stack with no layer, for an unknown cause. So the zero of these shifts is unsure by about that much, and those from the blank were mostly more negative than the measured ones.", "threshold_shift_of_all_cells_V": {"mean": -0.742, "standard_error": 0.063, "cells": 125, "mean_from_the_stack_with_no_layer": -0.341}, "r2SCAN": {"vacuum_step_hafnia_less_silica_eV": 0.346, "slab_gap_eV": 0.332, "highest_filled_state_shares": {"O": 0.96, "Si": 0.0, "Hf": 0.04, "Ce": 0.0}, "lowest_empty_state_shares": {"O": 0.04, "Si": 0.0, "Hf": 0.0, "Ce": 0.96}, "threshold_shift_V": -2.269, "largest_force_left_eV_per_angstrom": 0.643, "dopants": {"Ce": {"effective_coordination_number": 5.21, "oxygen_bond_angstrom": 2.259, "share_of_its_oxygens_on_Si": 0.34, "share_of_its_oxygens_on_Hf": 0.52}}, "Si_O_Si_bridges": 39, "oxygens_on_one_Si": 18, "O_O_bonds": 0}, "structure_from_the_learned_potentials": {"cell_angstrom": [10.5, 10.5, 31.0], "elements": "O O O O O O Si O Si Si Si O O O O O Si Si Si O O O O O O Si Si Si O O O Si O O O O Si O O O O Si O O O O Si Si O O Si Si O O Si O O O O O Si Si Si Si O O O Si O O O Si O O Hf O O Hf Hf Hf O O O Hf O O O O Hf O O O Hf O O Hf O O O O Hf O Hf O O Hf O O O O O O Hf Hf Hf O Hf Hf O O O Hf Hf O Hf O O O Hf O Hf O O O O O O O O Hf Hf O O Hf Ce O O O O O O O O O Ce Ce O Ce Ce Ce O O Ce Ce O O O Ce O O O Ce Ce O O O O O O Ce", "tags": "010001100100101110101101100111011110100001101111011100001100000110101010222211121121122122122121222111221222211122111111122211121211212121222211111111111111111111111111111111111111", "positions_angstrom": [[2.609, 7.785, 8.228], [4.201, 0.761, 16.896], [5.663, 5.964, 8.445], [4.306, 8.141, 6.279], [8.296, 1.01, 6.116], [0.26, 6.307, 19.95], [9.513, 2.954, 11.261], [8.242, 5.737, 7.44], [5.286, 4.387, 8.378], [4.66, 6.095, 12.538], [10.488, 8.053, 6.393], [6.395, 3.799, 7.369], [10.496, 3.816, 10.282], [2.153, 3.563, 5.659], [5.149, 3.789, 9.856], [10.323, 6.324, 13.293], [1.208, 4.046, 9.263], [8.825, 5.439, 5.953], [1.214, 7.215, 8.986], [3.838, 4.085, 7.716], [4.225, 1.361, 9.535], [4.073, 7.656, 12.585], [0.274, 1.742, 5.949], [8.889, 1.727, 10.353], [9.032, 9.54, 9.919], [6.728, 1.001, 6.446], [0.624, 3.317, 6.194], [0.952, 5.401, 18.755], [8.108, 7.046, 9.514], [10.373, 9.947, 12.745], [6.477, 1.127, 8.074], [5.483, 0.413, 9.156], [6.492, 2.127, 13.729], [6.184, 10.358, 10.491], [4.069, 2.336, 14.481], [6.797, 8.0, 7.463], [9.745, 0.479, 9.743], [1.538, 8.068, 5.875], [9.853, 0.628, 8.144], [2.889, 5.972, 6.204], [6.051, 10.086, 6.022], [9.652, 9.888, 14.223], [0.672, 0.508, 10.563], [4.785, 4.361, 5.299], [3.626, 7.76, 18.525], [8.459, 3.984, 11.878], [3.994, 2.736, 10.351], [0.729, 0.765, 12.214], [9.567, 6.902, 5.655], [1.531, 5.649, 9.18], [4.957, 1.753, 13.254], [9.156, 8.003, 10.363], [9.976, 4.324, 5.624], [4.895, 9.647, 8.344], [7.15, 6.618, 8.257], [6.222, 2.207, 5.462], [8.496, 2.422, 15.335], [5.455, 5.291, 13.731], [7.487, 4.775, 5.19], [0.604, 3.731, 7.748], [3.409, 4.463, 6.182], [5.507, 8.925, 7.025], [6.265, 3.812, 5.748], [7.489, 1.312, 14.753], [7.652, 10.069, 19.687], [0.049, 7.833, 8.045], [3.662, 4.515, 16.107], [2.859, 7.511, 6.644], [0.366, 7.611, 10.395], [9.984, 9.557, 6.044], [4.885, 0.127, 13.226], [9.77, 0.587, 6.537], [8.805, 3.51, 23.796], [1.812, 8.761, 23.803], [7.055, 10.175, 24.281], [3.555, 1.115, 25.81], [7.904, 2.248, 18.68], [3.792, 8.915, 20.161], [3.851, 3.588, 20.383], [5.307, 2.262, 25.384], [9.216, 8.39, 18.028], [5.712, 7.921, 20.505], [3.56, 8.806, 25.761], [10.429, 2.292, 15.966], [3.538, 4.98, 22.055], [1.808, 6.039, 23.993], [7.058, 6.366, 25.805], [0.069, 5.368, 22.223], [7.057, 4.925, 24.28], [1.808, 3.511, 23.798], [0.833, 2.689, 20.821], [5.31, 3.508, 23.797], [3.556, 10.174, 24.284], [8.677, 3.968, 20.396], [8.807, 8.759, 23.799], [6.987, 4.1, 19.148], [0.058, 6.365, 25.807], [5.305, 0.788, 23.995], [7.057, 1.116, 25.806], [0.003, 0.445, 15.146], [9.857, 2.52, 19.443], [5.253, 5.077, 20.022], [8.806, 2.262, 25.381], [3.558, 3.557, 25.755], [3.673, 10.169, 22.049], [1.809, 7.51, 25.385], [1.807, 0.789, 23.995], [0.056, 1.117, 25.808], [3.559, 6.364, 25.806], [3.558, 2.202, 21.764], [10.444, 1.439, 17.74], [7.599, 4.73, 17.336], [0.057, 10.176, 24.284], [3.557, 4.925, 24.279], [8.852, 5.871, 21.214], [0.393, 4.145, 15.154], [5.232, 1.011, 21.655], [3.635, 2.615, 17.1], [5.722, 2.565, 20.354], [5.553, 3.159, 17.645], [3.242, 7.424, 21.439], [5.308, 7.511, 25.381], [1.807, 2.262, 25.383], [0.056, 8.807, 25.759], [5.249, 6.341, 21.586], [8.7, 7.983, 20.988], [1.981, 9.786, 19.754], [8.807, 0.786, 23.993], [1.821, 6.003, 21.479], [5.305, 8.759, 23.796], [7.532, 8.102, 19.182], [7.043, 5.595, 22.149], [5.308, 6.037, 23.991], [0.102, 10.13, 22.255], [7.054, 8.808, 25.756], [2.322, 5.066, 19.703], [7.057, 3.559, 25.757], [7.025, 0.112, 22.187], [0.054, 3.558, 25.754], [0.057, 4.926, 24.28], [8.808, 7.511, 25.384], [8.808, 6.038, 23.993], [1.868, 9.224, 16.715], [8.768, 9.93, 21.418], [6.258, 4.674, 15.834], [0.196, 4.045, 18.297], [8.113, 5.7, 14.812], [1.208, 6.292, 17.424], [1.989, 2.21, 15.869], [4.944, 0.08, 19.872], [9.435, 8.483, 14.98], [2.101, 0.915, 13.0], [10.41, 2.198, 12.415], [4.378, 8.818, 15.499], [6.564, 8.567, 15.733], [6.31, 0.815, 18.256], [8.51, 7.845, 11.823], [0.369, 9.686, 18.129], [7.845, 5.896, 12.708], [2.521, 4.062, 14.341], [2.008, 6.274, 14.766], [2.496, 3.272, 9.941], [2.93, 10.498, 15.042], [10.222, 6.249, 15.42], [8.166, 0.071, 13.906], [3.01, 2.576, 18.924], [7.694, 6.099, 19.509], [3.29, 7.223, 16.625], [5.631, 6.649, 16.377], [6.329, 8.982, 17.778], [6.816, 0.487, 15.992], [5.957, 8.936, 12.069], [1.725, 7.327, 12.769], [5.918, 6.389, 11.513], [9.964, 0.542, 20.09], [4.38, 2.506, 11.912], [3.193, 5.333, 12.402], [6.683, 7.929, 13.694], [1.953, 8.835, 13.984], [1.644, 0.898, 21.389]]}, "structure_after_r2SCAN": {"cell_angstrom": [10.5, 10.5, 31.0], "elements": "O O O O O O Si O Si Si Si O O O O O Si Si Si O O O O O O Si Si Si O O O Si O O O O Si O O O O Si O O O O Si Si O O Si Si O O Si O O O O O Si Si Si Si O O O Si O O O Si O O Hf O O Hf Hf Hf O O O Hf O O O O Hf O O O Hf O O Hf O O O O Hf O Hf O O Hf O O O O O O Hf Hf Hf O Hf Hf O O O Hf Hf O Hf O O O Hf O Hf O O O O O O O O Hf Hf O O Hf Ce O O O O O O O O O Ce Ce O Ce Ce Ce O O Ce Ce O O O Ce O O O Ce Ce O O O O O O Ce", "tags": "010001100100101110101101100111011110100001101111011100001100000110101010222211121121122122122121222111221222211122111111122211121211212121222211111111111111111111111111111111111111", "positions_angstrom": [[2.609, 7.785, 8.228], [3.671, 0.536, 16.603], [5.663, 5.964, 8.445], [4.306, 8.141, 6.279], [8.296, 1.01, 6.116], [-0.345, 5.882, 19.798], [9.149, 3.141, 11.066], [8.242, 5.737, 7.44], [5.286, 4.387, 8.378], [4.124, 5.976, 12.427], [10.488, 8.053, 6.393], [6.395, 3.799, 7.369], [10.319, 3.911, 10.213], [2.153, 3.563, 5.659], [5.082, 3.769, 9.849], [9.808, 5.744, 13.265], [1.112, 4.07, 9.273], [8.825, 5.439, 5.953], [1.218, 7.226, 8.978], [3.838, 4.085, 7.716], [4.134, 1.406, 9.378], [3.397, 7.475, 12.523], [0.274, 1.742, 5.949], [8.627, 1.847, 10.171], [8.929, 9.599, 9.936], [6.728, 1.001, 6.446], [0.624, 3.317, 6.194], [0.373, 5.001, 18.619], [8.04, 7.083, 9.569], [10.016, 10.275, 12.676], [6.477, 1.127, 8.074], [5.428, 0.451, 9.143], [6.168, 1.812, 13.708], [5.922, 10.391, 10.572], [3.82, 2.505, 14.465], [6.797, 8.0, 7.463], [9.562, 0.584, 9.716], [1.538, 8.068, 5.875], [9.853, 0.628, 8.144], [2.889, 5.972, 6.204], [6.051, 10.086, 6.022], [9.479, 9.792, 14.15], [0.454, 0.765, 10.562], [4.785, 4.361, 5.299], [2.967, 7.397, 18.406], [8.058, 4.203, 11.528], [3.89, 2.728, 10.29], [0.341, 1.084, 12.186], [9.567, 6.902, 5.655], [1.483, 5.663, 9.188], [4.568, 1.694, 13.276], [9.149, 8.06, 10.343], [9.976, 4.324, 5.624], [4.895, 9.647, 8.344], [7.15, 6.618, 8.257], [6.222, 2.207, 5.462], [8.133, 2.099, 15.372], [5.114, 5.316, 13.559], [7.487, 4.775, 5.19], [0.604, 3.731, 7.748], [3.409, 4.463, 6.182], [5.507, 8.925, 7.025], [6.265, 3.812, 5.748], [7.114, 0.995, 14.788], [7.196, 9.658, 19.442], [0.049, 7.833, 8.045], [2.937, 4.403, 15.946], [2.859, 7.511, 6.644], [0.377, 7.706, 10.351], [9.984, 9.557, 6.044], [4.254, 0.096, 13.197], [9.77, 0.587, 6.537], [8.176, 2.866, 23.579], [1.183, 8.117, 23.586], [6.427, 9.531, 24.064], [2.927, 0.471, 25.593], [7.364, 1.905, 18.462], [3.199, 8.504, 20.055], [3.252, 3.152, 20.172], [4.678, 1.618, 25.167], [8.536, 7.928, 17.57], [5.112, 7.471, 20.309], [2.932, 8.162, 25.544], [9.989, 2.128, 16.177], [2.927, 4.492, 21.856], [1.18, 5.395, 23.776], [6.429, 5.722, 25.588], [-0.558, 4.857, 22.026], [6.428, 4.28, 24.063], [1.179, 2.867, 23.582], [0.45, 2.358, 20.547], [4.681, 2.864, 23.58], [2.928, 9.53, 24.068], [8.066, 3.589, 20.251], [8.178, 8.115, 23.582], [6.432, 3.77, 18.918], [-0.57, 5.721, 25.591], [4.677, 0.143, 23.779], [6.429, 0.472, 25.589], [-0.278, 0.227, 15.252], [9.282, 2.165, 19.417], [4.675, 4.63, 19.845], [8.177, 1.618, 25.164], [2.93, 2.913, 25.538], [3.065, 9.699, 21.867], [1.181, 6.866, 25.168], [1.179, 0.145, 23.778], [-0.572, 0.473, 25.591], [2.93, 5.72, 25.589], [2.953, 1.724, 21.516], [10.001, 0.986, 17.81], [7.233, 4.444, 17.094], [-0.572, 9.532, 24.067], [2.929, 4.28, 24.062], [8.244, 5.484, 21.083], [-0.156, 3.924, 15.195], [4.628, 0.575, 21.506], [3.248, 2.483, 16.757], [5.159, 2.096, 20.128], [5.113, 3.01, 17.348], [2.63, 6.958, 21.252], [4.679, 6.867, 25.164], [1.179, 1.618, 25.166], [-0.572, 8.163, 25.542], [4.629, 5.896, 21.42], [8.142, 7.575, 20.716], [1.37, 9.447, 19.62], [8.178, 0.142, 23.776], [1.215, 5.536, 21.36], [4.677, 8.115, 23.58], [6.928, 7.691, 18.956], [6.425, 5.154, 21.942], [4.679, 5.392, 23.774], [-0.459, 9.497, 22.05], [6.426, 8.164, 25.539], [1.736, 4.661, 19.522], [6.429, 2.915, 25.54], [6.367, -0.444, 21.975], [-0.574, 2.914, 25.538], [-0.572, 4.282, 24.064], [8.179, 6.867, 25.167], [8.179, 5.394, 23.777], [1.324, 8.873, 16.65], [8.162, 9.495, 21.281], [5.895, 4.44, 15.592], [-0.398, 3.647, 18.067], [7.483, 5.973, 14.719], [0.608, 5.966, 17.336], [1.494, 2.019, 15.742], [4.4, -0.374, 19.726], [9.667, 8.2, 14.503], [1.649, 1.412, 13.024], [9.927, 2.451, 12.327], [3.843, 8.453, 15.299], [5.947, 8.236, 15.538], [5.787, 0.452, 18.179], [8.818, 7.728, 11.864], [-0.2, 9.235, 18.022], [7.432, 6.08, 12.51], [1.823, 3.762, 14.134], [1.347, 6.291, 14.761], [2.384, 3.279, 9.931], [2.357, 10.222, 15.088], [9.628, 6.033, 15.487], [7.887, -0.265, 14.082], [2.593, 2.292, 18.553], [7.114, 5.707, 19.308], [2.778, 6.776, 16.513], [5.098, 6.304, 16.307], [5.712, 8.632, 17.594], [6.29, 0.186, 15.934], [4.961, 8.92, 11.902], [0.911, 7.192, 12.835], [5.316, 6.453, 11.352], [9.299, 0.314, 20.195], [4.186, 2.407, 11.848], [2.706, 5.115, 12.414], [6.264, 8.119, 13.291], [1.551, 8.977, 13.576], [1.013, 0.494, 21.33]]}, "run_times": ["melt and quench of 2 cells with the learned potential PET-MAD, 64 runs (180 atoms): 2,544 to 5,465 s each on 4 vCPUs (AMD EPYC, Intel Xeon).", "r²SCAN relaxation, 127 runs (180 atoms): 558 to 12,392 s each on 16 vCPUs (AMD EPYC, Intel Xeon).", "HSE06 single point, 4 runs (180 atoms): 775 to 987 s each on 16 vCPUs (AMD EPYC, Intel Xeon)."]}